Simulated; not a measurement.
{"formula": "NiCoFeF6", "space_group": "P4_2nm", "property": "magnetic ordering temperature, exchange couplings and magnons", "method": {"name": "r²SCAN+U (U = 2.4 eV on Ni, 2.3 eV on Co and 2.5 eV on Fe) fit to collinear orders' energies, with a classical Monte Carlo", "program": "The DFT code and UppASD 6.0.2", "known_error": "On oxides and fluorides with a U it was mostly too low, and came within a quarter of the measured ordering temperature for 7 of 9 in our first test but only 1 of 11 in a second, where it gave 0.1 to 2 times the measured one, and it was far too high for a ferromagnetic iodide."}, "notes": ["The couplings are from the energies of collinear orders, with the relaxed crystal held. 21 runs were made, in cells of up to 36 atoms. The k-meshes have 32 to 75 points.", "The magnons are from linear spin-wave theory without anisotropy.", "The Curie–Weiss temperature is much rougher than an ordering temperature, and can have the wrong sign where couplings compete.", "A coupling's neighbours are the number of such pairs that an atom of its first site has, on average.", "With a U the couplings and magnons may still be too strong. Classical spins order too low, which can hide that in the temperature.", "The remaining notes are on the crystal's structure and ground state.", "In our tests on five chlorides and bromides, the gap in r²SCAN with a U was up to 1.5 eV too narrow. We have tested no fluoride, whose gap may be several eV too narrow.", "r²SCAN+U can choose the wrong magnetic order, or give one to a crystal that really has none."], "values": {"neel_temperature_K": 50, "mean_field_temperature_K": 69, "curie_weiss_temperature_K": -60, "model_keeps_the_order": true, "magnon_bandwidth_meV": 19, "fastest_magnon_speed_km_per_s": 3.4, "slowest_magnon_speed_km_per_s": 2.3, "mean_spins_with_what_they_induce_μB": {"Ni": 2.0, "Co": 3.0, "Fe": 4.0}, "chief_couplings": [{"pair": "Co–Fe", "distance_Å": 3.18, "neighbours": 1, "spins": "parallel", "J_meV": 0.19}, {"pair": "Co–Fe", "distance_Å": 3.68, "neighbours": 2, "spins": "opposed", "J_meV": -3.01}, {"pair": "Co–Fe", "distance_Å": 3.68, "neighbours": 2, "spins": "opposed", "J_meV": -0.62}, {"pair": "Co–Fe", "distance_Å": 5.66, "neighbours": 4, "spins": "parallel", "J_meV": -0.07}, {"pair": "Ni–Fe", "distance_Å": 3.18, "neighbours": 1, "spins": "parallel", "J_meV": 0.32}, {"pair": "Ni–Fe", "distance_Å": 3.68, "neighbours": 2, "spins": "opposed", "J_meV": -3.48}, {"pair": "Ni–Fe", "distance_Å": 3.68, "neighbours": 2, "spins": "opposed", "J_meV": -1.1}, {"pair": "Ni–Fe", "distance_Å": 5.67, "neighbours": 4, "spins": "parallel", "J_meV": -0.06}, {"pair": "Ni–Co", "distance_Å": 3.68, "neighbours": 2, "spins": "opposed", "J_meV": -3.34}, {"pair": "Ni–Co", "distance_Å": 3.68, "neighbours": 2, "spins": "opposed", "J_meV": -1.88}, {"pair": "Ni–Co", "distance_Å": 5.67, "neighbours": 4, "spins": "parallel", "J_meV": -0.06}]}, "structure": {"cell": {"a": 4.689, "c": 9.555}, "sites": [["Ni", "2a", 0, 0, 0], ["Co", "2a", 0, 0, 0.334], ["Fe", "2a", 0, 0, 0.6667], ["F", "4c", 0.1951, 0.1951, 0.1642], ["F", "4c", 0.1971, 0.1971, 0.839], ["F", "4c", 0.2001, 0.2001, 0.4974]], "relaxed_in": "r²SCAN+U (U = 2.4 eV on Ni, 2.3 eV on Co and 2.5 eV on Fe)", "starting_structure": "a calculated one from the Alexandria database"}, "ground_state": {"method": "r²SCAN+U", "program": "dft", "energy_above_hull_meV_per_atom": 3, "magnetic_order": "antiferromagnetic"}, "notes_on_the_results": {"notes": ["They are fitted to E = −Σ J e·e over pairs of unit vectors, so a positive J favours parallel spins. There are 16 couplings, out to 5.8 Å, which take in those of longer bonds. Of the couplings, 5 are too small to tell from none, and taken as none. The fit has no separate term for 5 bonds within that reach, the shortest at 5.82 Å, so their couplings are either missing or taken in by others. The fit misses the energies by 0.08 meV per spin, where those energies span 18 meV per spin.", "All of one atom's couplings add up to: Ni +19.4, Co +17.4, Fe +16.4 meV. In such a sum each counts as positive where it favours this order. In the model, parallel spins lie 18 meV per spin above this order, with the structure held.", "In the model this order is stable against every small turn, so no spiral, canting or other order lies lower.", "With the same couplings, quantum spins that all had one S would have mean-field and Curie–Weiss temperatures (S + 1)/S times as large as these classical ones. But the model's moments differ in size, and if the real spins do too, no such factor holds."]}, "run_times": {"this_property": ["r²SCAN+U single point, 18 runs (spin-polarised): from 20 s (18 atoms, 75 k-points) to 53 s (36 atoms, 32 k-points) on 4 vCPUs (AMD EPYC), summing to 10 min.", "r²SCAN+U single point, 3 runs (36 atoms, 32 k-points, spin-polarised): 25 to 35 s each on 16 vCPUs (AMD EPYC), summing to 88 s.", "UppASD, classical Heisenberg Monte Carlo temperature scan with the model's ground state and spin waves (6 spins and 52 couplings per cell, supercells of some thousands of spins): 15 s on 16 vCPUs (Intel Xeon).", "Together these used 68 vCPU-minutes."]}}